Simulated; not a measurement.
{"formula": "Ge2Sb2Se5", "space_group": "P-3m1", "property": "Seebeck coefficient against doping and temperature", "of": {"carriers": "electrons"}, "method": {"name": "Boltzmann equation at a constant relaxation time, on r²SCAN's bands with spin–orbit coupling and without rVV10", "program": "The DFT code and BoltzTraP2 26.3.1", "known_error": "In our tests on six undoped semimetals at 300 K, it had the wrong sign in four, and missed the measured coefficients by 9 to 177 μV/K. In later tests with the DFT code on ScAs and WSi₂, whose bands overlap by over 1 eV, it had the right signs, and missed their small coefficients by up to 7 μV/K. In our tests on 18 doped crystals with gaps under 1 eV in r²SCAN, it missed 76 measured coefficients by 24 μV/K in the median, and nine in ten by under 100. Our checks add no k-points between the lines that a note describes, so a value can occasionally be off by several times what they show, above all where many bands cross near an edge, as in a supercell."}, "notes": ["Each mass is that of one parabolic band with as many electrons and the same conductivity or Seebeck coefficient. Those are of the electrons alone, and count the undoped crystal's own among them.", "The values without an axis are for grains of all orientations side by side.", "While one sign of carrier conducts, the coefficient depends on how the relaxation time changes with energy, and not on its length. The second set of values has scattering in proportion to the density of states, which in doped crystals missed measurements by more, nearly always falling short, and sometimes had the wrong sign. Among undoped semimetals it had the measured sign in CoSi, NbP, NbAs, TaAs and ScAs, but on r²SCAN's bands not in Fe₂VAl.", "Doping only moves the Fermi level in the static crystal's bands, which is crude at 10²¹ per cm³. Phonon drag and polarons are left out, and whether the crystal can be so doped or so heated isn't calculated."], "caution": "Some of these results are doubtful; see the notes after them.", "values": {"net_doping_per_cm3": [1e+18, 1e+19, 1e+20, 1e+21], "seebeck_coefficient_microvolt_per_K": {"300 K": [-4, -10, -55, -34], "600 K": [-18, -22, -53, -61], "900 K": [-29, -31, -49, -77]}, "seebeck_coefficient_with_scattering_by_density_of_states_microvolt_per_K": {"300 K": [-3, -6, -26, -17], "600 K": [1, 0, -8, -13], "900 K": [12, 12, 6, -11]}, "seebeck_coefficient_by_axis_microvolt_per_K": {"a": {"300 K": [18, 11, -49, -44], "600 K": [-4, -8, -46, -74], "900 K": [-24, -26, -47, -89]}, "c": {"300 K": [-59, -62, -67, 3], "600 K": [-61, -62, -70, -9], "900 K": [-44, -46, -53, -25]}}, "conductivity_over_relaxation_time_1e18_per_ohm_m_s": {"300 K": [9.9, 9.9, 12, 46], "600 K": [15, 15, 16, 43], "900 K": [20, 20, 20, 40]}, "conductivity_over_relaxation_time_by_axis_1e18_per_ohm_m_s": {"a": {"300 K": [11, 11, 12, 54], "600 K": [17, 17, 17, 52], "900 K": [23, 23, 23, 49]}, "c": {"300 K": [8.4, 8.7, 13, 28], "600 K": [11, 12, 14, 26], "900 K": [13, 13, 14, 23]}}, "undoped_seebeck_coefficient_microvolt_per_K": {"300 K": -3, "600 K": -18, "900 K": -28}, "undoped_seebeck_coefficient_with_scattering_by_density_of_states_microvolt_per_K": {"300 K": -3, "600 K": 1, "900 K": 12}, "undoped_seebeck_coefficient_by_axis_microvolt_per_K": {"a": {"300 K": 19, "600 K": -4, "900 K": -24}, "c": {"300 K": -58, "600 K": -60, "900 K": -44}}, "undoped_conductivity_over_relaxation_time_1e18_per_ohm_m_s": {"300 K": 9.9, "600 K": 15, "900 K": 20}, "undoped_conductivity_over_relaxation_time_by_axis_1e18_per_ohm_m_s": {"a": {"300 K": 11, "600 K": 17, "900 K": 23}, "c": {"300 K": 8.4, "600 K": 11, "900 K": 13}}, "undoped_carriers_of_each_sign_per_cm3": {"300 K": 4.5e+19, "600 K": 1e+20, "900 K": 1.8e+20}, "fermi_level_above_the_conduction_band_bottom_eV": {"300 K": [0.03, 0.03, 0.07, 0.25], "600 K": [0.02, 0.03, 0.06, 0.24], "900 K": [0.01, 0.02, 0.04, 0.22]}, "conductivity_mass_in_electron_masses": {"300 K": [0.29, 0.29, 0.31, 0.62], "600 K": [0.39, 0.39, 0.41, 0.66], "900 K": [0.51, 0.51, 0.52, 0.73]}, "seebeck_mass_in_electron_masses": {"300 K": [0.94, 0.94, 0.91, 1.2], "600 K": [0.99, 0.99, 1.0, 1.1], "900 K": [1.1, 1.1, 1.1, 1.1]}, "highest_power_factor_over_relaxation_time_1e10_W_per_m_K2_s": {"300 K": 7.7, "600 K": 19, "900 K": 24}, "doping_at_that_power_factor_per_cm3": {"300 K": 5e+20, "600 K": 6e+20, "900 K": 9e+20}, "seebeck_coefficient_at_that_power_factor_microvolt_per_K": {"300 K": -50, "600 K": -77, "900 K": -81}, "overlap_of_these_bands_eV": 0.08}, "structure": {"cell": {"a": 3.948, "c": 16.946}, "sites": [["Ge", "2c", 0, 0, 0.3393], ["Sb", "2d", "1/3", "2/3", 0.1129], ["Se", "1a", 0, 0, 0], ["Se", "2d", "1/3", "2/3", 0.4145], ["Se", "2d", "1/3", "2/3", 0.7929]], "relaxed_in": "r²SCAN+rVV10", "starting_structure": "a calculated one from the Alexandria database"}, "ground_state": {"method": "r²SCAN+rVV10", "program": "dft", "energy_above_hull_meV_per_atom": 65, "magnetic_order": "none"}, "notes_on_the_results": {"notes": ["The undoped crystal's own electrons and holes change the coefficient by 10 μV/K or more up to 10²⁰ per cm³ at 300 K, up to 10²⁰ at 600 K and up to 10²¹ at 900 K, and the second set's often at heavier doping and lower temperature too. Those values hang on the overlap, and on giving electrons and holes the same relaxation time. r²SCAN can close a real gap. HSE06 gives these bands no gap.", "The bands have an overlap of 0.08 eV, against an overlap of 0.14 eV without spin–orbit coupling. A narrow gap or an overlap can change much with the method, and these results with it.", "The sums count the calculated bands' states within 1.2 eV of the band edges, with BoltzTraP2's limit on the Fermi function's argument (fd._FD_XMAX) set to 60. For the second set, our script finds the mean squared velocity at each energy in bins of 0.005 meV, on up to eight randomly shifted k-meshes.", "BoltzTraP2 interpolated the bands from 2,762 k-points that symmetry leaves distinct, and misses further points near the edges by about 1 meV. The crystal's lattice planes lie up to 16.9 Å apart, so each k-point near a band edge was put on a line of 16 across the zone, at right angles to those planes. As a check, the sums were repeated with lines of half as many, and with a Fourier series that is smoother from one line to the next, and on a coarser mesh of the interpolated bands, each time with other random shifts. That changes the given tables of Seebeck coefficients and conductivities by 1% or less, with a coefficient's size taken as at least 86 μV/K and at most 500.", "If the real crystal has a gap, even HSE06 may leave it too narrow or closed, since the structure was relaxed without one, which can move the bonds that set it.", "The undoped values hang on the overlap, and the coefficient above all on the assumption that electrons and holes have the same relaxation time. At 600 and 900 K the two sets disagree even in its sign, so the bands alone don't settle it.", "The highest power factor is sought among the dopings of 10¹⁷ to 10²¹ per cm³ that give the coefficient the carriers' own sign, and leave the Fermi level within 0.5 eV of the overlap. At 300, 600 and 900 K its coefficient is under 100 μV/K in size, so the carriers' own conduction of heat would leave a poor thermoelectric.", "The remaining notes are on the crystal's structure and ground state.", "Another structure of this formula, one from OQMD in space group P-3m1 too but with its atoms arranged differently, lies 22 meV per atom below the crystal.", "The ground state's bands, in r²SCAN+rVV10, touch or overlap only slightly, and that functional can close a real gap."]}, "run_times": {"this_property": ["r²SCAN single point, 2 runs (9 atoms): 7 s (72 k-points) and 10 s (225 k-points) on 4 vCPUs (AMD EPYC).", "r²SCAN single point with band energies, 2 runs (9 atoms, 144 k-points): 10 s (bands at 97 k-points) and 25 s (bands at 341 k-points) on 16 vCPUs (AMD EPYC).", "r²SCAN single point with band energies, 2 runs (9 atoms, 144 k-points): 15 s (bands at 50 k-points) and 17 s (bands at 49 k-points) on 4 vCPUs (AMD EPYC).", "r²SCAN+SOC single point with band energies, 4 runs (9 atoms, 144 k-points): from 16 s (bands at 27 k-points) to 43 s (bands at 219 k-points) on 16 vCPUs, summing to 2.1 min.", "r²SCAN+SOC single point with band energies, 10 runs (9 atoms, 144 k-points): from 81 s to 3.7 min (both of those: bands at 234 k-points) on 16 vCPUs (Intel Xeon), summing to 21 min.", "BoltzTraP2, band interpolation and Boltzmann transport, 4 runs (9 atoms, 7 bands): from 59 s (1,390 irreducible k-points) to 2.7 min (2,762 irreducible k-points) on 4 vCPUs (AMD EPYC), summing to 8.4 min.", "Together these used 6.9 vCPU-hours."]}}